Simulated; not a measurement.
{"formula": "SrCu6P2", "space_group": "P4/mmm", "property": "electric field gradients and quadrupole couplings", "method": {"name": "r²SCAN", "program": "dft", "known_error": "In our tests on 74 crystals, 83 quadrupole couplings of various elements lay typically 10% from the measured ones, and within 25% four times in five, though small ones can be far off."}, "notes": ["The gradients are for atoms at rest. Vzz is the tensor's principal value of largest size. A coupling is the size of eQVzz/h, for the isotope's tabulated quadrupole moment Q (Stone, IAEA, INDC(NDS)-0833, 2021). A site's number counts its element's sites in the structure's order."], "caution": "Some of these results are doubtful; see the notes after them.", "values": {"sites": {"Sr": {"Vzz_1e21_V_per_m2": -1.2, "asymmetry": 0.0, "isotope": "87Sr", "quadrupole_coupling_size_MHz": 8.87, "highest_NQR_line_MHz": 1.48}, "Cu1": {"Vzz_1e21_V_per_m2": 1.07, "asymmetry": 0.0, "Vzz_axis": "along c", "isotope": "63Cu", "quadrupole_coupling_size_MHz": 5.67, "highest_NQR_line_MHz": 2.83}, "Cu2": {"Vzz_1e21_V_per_m2": 0.53, "asymmetry": 0.0, "Vzz_axis": "along c (towards a neighbouring P)", "isotope": "63Cu", "quadrupole_coupling_size_MHz": 2.82, "highest_NQR_line_MHz": 1.41}, "Cu3": {"Vzz_1e21_V_per_m2": -2.97, "asymmetry": 0.97, "Vzz_axis": "at right angles to c", "isotope": "63Cu", "quadrupole_coupling_size_MHz": 15.8, "highest_NQR_line_MHz": 9.05}, "P": {"Vzz_1e21_V_per_m2": 4.85, "asymmetry": 0.0}}}, "structure": {"cell": {"a": 4.009, "c": 8.459}, "sites": [["Sr", "1a", 0, 0, 0], ["Cu", "1b", 0, 0, 0.5], ["Cu", "1d", 0.5, 0.5, 0.5], ["Cu", "4i", 0, 0.5, 0.3225], ["P", "2h", 0.5, 0.5, 0.1939]], "relaxed_in": "r²SCAN", "starting_structure": "a calculated one, made by putting other elements into a structure from the Materials Project or the Crystallography Open Database and relaxing it with the learned potential PET-OMat"}, "ground_state": {"method": "r²SCAN", "program": "dft", "energy_above_hull_meV_per_atom": 8, "magnetic_order": "none"}, "notes_on_the_results": {"notes": ["At Cu2, a coarser mesh of k-points changes the gradient by 7%.", "By Löwdin's projections, Cu1's d orbitals hold 9.85 electrons, and dxy + dx²−y² − (dxz + dyz)/2 − dz² is −0.01, with z along the axis of Vzz; Cu2's d orbitals hold 9.76 electrons, and dxy + dx²−y² − (dxz + dyz)/2 − dz² is +0.04, with z along the axis of Vzz; Cu3's d orbitals hold 9.75 electrons, and dxy + dx²−y² − (dxz + dyz)/2 − dz² is +0.06, with z along the axis of Vzz. These counts move charge from anions to cations, so they compare only between sites with like neighbours, and to about 0.03 electron. A positive imbalance makes Vzz more positive, but uneven p orbitals, which aren't counted, often outweigh it.", "At Sr and P, a coarser mesh of k-points may change the gradient by up to a quarter, or by 0.04 × 10²¹ V/m² where it is small.", "Where the asymmetry is near 1, Vzz's sign and axis say little."]}, "run_times": {"this_property": ["r²SCAN single point with electric field gradients (9 atoms, 2,800 k-points): 14 s on 16 vCPUs (AMD EPYC).", "r²SCAN single point with electric field gradients (9 atoms, 1,280 k-points): 15 s on 4 vCPUs (AMD EPYC).", "r²SCAN single point (9 atoms, 576 k-points): 14 s on 4 vCPUs (AMD EPYC).", "Together these used 5.7 vCPU-minutes."]}}